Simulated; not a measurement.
{"formula": "Ba2SmCu3O7", "space_group": "Pmmm", "property": "Bader charges", "method": {"name": "r²SCAN, with Bader's analysis of the density", "program": "our DFT code", "known_error": "In our tests on ten compounds of lanthanides with 4f in the core, our DFT code's charge on the lanthanide was 0.03 to 0.08 e higher than VASP's, and no other element's differed by more."}, "notes": ["Sites are numbered by element in the order of the structure's list, and are given only where an element's atoms differ by 0.05 e or more.", "A Bader charge is not an oxidation state: in a salt it's usually smaller, and in an alloy it also counts how the atoms share the space.", "Our own script averages the atoms' charges, and gives any maximum of the density on a bond between two like atoms of a non-metal or metalloid to those atoms.", "Electrons between the atoms, as in an electride, count as an atom's unless the density has a maximum there.", "The remaining notes are on the crystal's structure and ground state.", "Sm is calculated as trivalent, with its 4f electrons held in the core, so their moment and levels are left out. Its PAW file is pslibrary's, regenerated with an added f projector that was set by agreement with VASP.", "Without a U, r²SCAN can turn an insulating oxide or halide with moments into a metal.", "r²SCAN can give a metal moments that are too large, or that the real one lacks, and can choose the wrong order."], "structure": {"cell": {"a": 3.85, "b": 3.886, "c": 11.681}, "sites": [["Ba", "2q", 0, 0, 0.3191], ["Sm", "1a", 0, 0, 0], ["Cu", "1h", 0.5, 0.5, 0.5], ["Cu", "2t", 0.5, 0.5, 0.1494], ["O", "1d", 0.5, 0, 0.5], ["O", "2r", 0, 0.5, 0.1271], ["O", "2s", 0.5, 0, 0.1269], ["O", "2t", 0.5, 0.5, 0.342]], "relaxed_in": "r²SCAN", "starting_structure": "a measured one from the Crystallography Open Database"}, "values": {"mean_charges_e": {"Ba": 1.56, "Sm": 2.19, "Cu": 1.11, "O": -1.23}, "charges_of_unlike_sites_e": {"O1": -1.16, "O2": -1.25, "O3": -1.25, "O4": -1.23}, "mean_basin_volumes_Å3": {"Ba": 21.9, "Sm": 14.3, "Cu": 10.5, "O": 12.2}}, "ground_state": {"method": "r²SCAN", "program": "our DFT code", "energy_above_hull_meV_per_atom": 3, "magnetic_order_without_4f_moments": "antiferromagnetic"}, "run_times": {"this_property": ["Our DFT code, r²SCAN single point with Bader charges (26 atoms, 243 k-points, spin-polarised): 65 s on 16 vCPUs (AMD EPYC)."]}}